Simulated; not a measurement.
{"series": "Permittivity and gap: a (110) superlattice of rock-salt MgO and another oxide, with 3 and 1 planes of cations in turn, stress-free", "what_changes": "that oxide", "about": "These values are gathered from the members' own records, and the series may have further members that aren't given here. A pair of members is compared in the methods that have both. The methods disagree on it if two put it in opposite orders, each by more than any stated margin, and it's otherwise too close to tell if one is within that margin. Signs are counted likewise. A percentage is null where the mean size is within the margin. Agreement between methods doesn't show that they're right.", "quantities": [{"quantity": "1000 over the static permittivity normal to the layers", "methods_and_checks": ["DFT in VASP at 0 K, in small ordered cells, from structures that the learned potential PET-MAD proposed. Each functional has its own relaxations. Of the checks against measurements that bear on such cells, r²SCAN+rVV10 passed 2 and missed none, as the members' records say. None was of a superlattice. Measured films of about Mg₁₃Be₃O₁₆ have a permittivity of 18 (Lee and others), nearly twice MgO's, which this method misses: r²SCAN+rVV10 gives about 9.6, against MgO's 9.5."], "members": [{"member": "BeO", "note": "By formal charges, its ions' shifts give a polarisation in µC/cm² of 54.4 in r²SCAN+rVV10, 53.7 in PBEsol and 53.3 in the LDA.", "r²SCAN+rVV10": 123.7, "PBEsol": 117.9, "LDA": 124.1}, {"member": "CaO", "r²SCAN+rVV10": 78.9, "PBEsol": 75.2, "LDA": 80.8}, {"member": "ZnO", "r²SCAN+rVV10": 87.8, "PBEsol": 81.1, "LDA": 87.2}], "agreement": {"margin": 0.9, "all methods": {"on_each_member's_sign": {"agree": 3, "disagree": 0}, "on_each_pair's_order": {"agree": 3, "disagree": 0}}, "PBEsol against r²SCAN+rVV10": {"on_each_member's_sign": {"agree": 3, "disagree": 0}, "on_each_pair's_order": {"agree": 3, "disagree": 0}, "mean_difference": -5.4, "mean_absolute_difference_as_percent_of_the_mean_size": 5.6, "mean_absolute_difference_in_changes_between_members_as_percent_of_their_mean_size": 6.7}, "LDA against r²SCAN+rVV10": {"on_each_member's_sign": {"agree": 3, "disagree": 0}, "on_each_pair's_order": {"agree": 3, "disagree": 0}, "mean_difference": 0.567, "mean_absolute_difference_as_percent_of_the_mean_size": 1.0, "mean_absolute_difference_in_changes_between_members_as_percent_of_their_mean_size": 5.6}}}, {"quantity": "1000 over the mean static permittivity", "methods_and_checks": ["DFT in VASP at 0 K, in small ordered cells, from structures that the learned potential PET-MAD proposed. Each functional has its own relaxations. Of the checks against measurements that bear on such cells, r²SCAN+rVV10 passed 2 and missed none, as the members' records say. None was of a superlattice. Measured films of about Mg₁₃Be₃O₁₆ have a permittivity of 18 (Lee and others), nearly twice MgO's, which this method misses: r²SCAN+rVV10 gives about 9.6, against MgO's 9.5."], "members": [{"member": "BeO", "note": "By formal charges, its ions' shifts give a polarisation in µC/cm² of 54.4 in r²SCAN+rVV10, 53.7 in PBEsol and 53.3 in the LDA.", "r²SCAN+rVV10": 111.0, "PBEsol": 104.8, "LDA": 110.5}, {"member": "CaO", "r²SCAN+rVV10": 62.8, "PBEsol": 61.4, "LDA": 66.7}, {"member": "ZnO", "r²SCAN+rVV10": 84.6, "PBEsol": 77.6, "LDA": 83.5}], "agreement": {"margin": 0.8, "all methods": {"on_each_member's_sign": {"agree": 3, "disagree": 0}, "on_each_pair's_order": {"agree": 3, "disagree": 0}}, "PBEsol against r²SCAN+rVV10": {"on_each_member's_sign": {"agree": 3, "disagree": 0}, "on_each_pair's_order": {"agree": 3, "disagree": 0}, "mean_difference": -4.87, "mean_absolute_difference_as_percent_of_the_mean_size": 5.7, "mean_absolute_difference_in_changes_between_members_as_percent_of_their_mean_size": 11.6}, "LDA against r²SCAN+rVV10": {"on_each_member's_sign": {"agree": 3, "disagree": 0}, "on_each_pair's_order": {"agree": 3, "disagree": 0}, "mean_difference": 0.767, "mean_absolute_difference_as_percent_of_the_mean_size": 2.1, "mean_absolute_difference_in_changes_between_members_as_percent_of_their_mean_size": 10.4}}}, {"quantity": "the permittivity between fields of ±1 MV/cm normal to the layers", "methods_and_checks": ["DFT in VASP at 0 K, in small ordered cells, from structures that the learned potential PET-MAD proposed. Each functional has its own relaxations. For such cells it has no check against measurements."], "members": [{"member": "BeO", "r²SCAN+rVV10": 8.09, "PBEsol": 8.49, "LDA": 8.05}, {"member": "CaO", "r²SCAN+rVV10": 12.7, "PBEsol": 13.3, "LDA": 12.3}, {"member": "ZnO", "r²SCAN+rVV10": 11.3, "PBEsol": 12.3, "LDA": 11.5}], "agreement": {"margin": 0.4, "all methods": {"on_each_member's_sign": {"agree": 3, "disagree": 0}, "on_each_pair's_order": {"agree": 3, "disagree": 0}}, "PBEsol against r²SCAN+rVV10": {"on_each_member's_sign": {"agree": 3, "disagree": 0}, "on_each_pair's_order": {"agree": 3, "disagree": 0}, "mean_difference": 0.667, "mean_absolute_difference_as_percent_of_the_mean_size": 6.2, "mean_absolute_difference_in_changes_between_members_as_percent_of_their_mean_size": 13.0}, "LDA against r²SCAN+rVV10": {"on_each_member's_sign": {"agree": 3, "disagree": 0}, "on_each_pair's_order": {"agree": 3, "disagree": 0}, "mean_difference": -0.08, "mean_absolute_difference_as_percent_of_the_mean_size": 2.0, "mean_absolute_difference_in_changes_between_members_as_percent_of_their_mean_size": 13.0}}}, {"quantity": "the gap, in eV", "methods_and_checks": ["DFT in VASP at 0 K, in small ordered cells, from structures that the learned potential PET-MAD proposed. Each functional has its own relaxations, but for the hybrids and any G₀W₀, which are on the r²SCAN+rVV10 structures. Of the checks against measurements that bear on such cells, HSE06 passed 1 and missed none, as the members' records say. None was of a superlattice."], "members": [{"member": "BeO", "r²SCAN+rVV10": 5.66, "PBEsol": 4.63, "LDA": 4.98, "HSE06": 6.63, "dielectric-dependent hybrid": 8.07}, {"member": "CaO", "r²SCAN+rVV10": 4.94, "PBEsol": 4.01, "LDA": 4.32, "HSE06": 5.85, "dielectric-dependent hybrid": 6.98}, {"member": "ZnO", "r²SCAN+rVV10": 3.8, "PBEsol": 2.94, "LDA": 3.22, "HSE06": 4.97, "dielectric-dependent hybrid": 6.0}], "agreement": {"margin": 0.02, "all methods": {"on_each_member's_sign": {"agree": 3, "disagree": 0}, "on_each_pair's_order": {"agree": 3, "disagree": 0}}, "PBEsol against r²SCAN+rVV10": {"on_each_member's_sign": {"agree": 3, "disagree": 0}, "on_each_pair's_order": {"agree": 3, "disagree": 0}, "mean_difference": -0.94, "mean_absolute_difference_as_percent_of_the_mean_size": 19.6, "mean_absolute_difference_in_changes_between_members_as_percent_of_their_mean_size": 9.1}, "LDA against r²SCAN+rVV10": {"on_each_member's_sign": {"agree": 3, "disagree": 0}, "on_each_pair's_order": {"agree": 3, "disagree": 0}, "mean_difference": -0.627, "mean_absolute_difference_as_percent_of_the_mean_size": 13.1, "mean_absolute_difference_in_changes_between_members_as_percent_of_their_mean_size": 5.4}, "HSE06 against r²SCAN+rVV10": {"on_each_member's_sign": {"agree": 3, "disagree": 0}, "on_each_pair's_order": {"agree": 3, "disagree": 0}, "mean_difference": 1.02, "mean_absolute_difference_as_percent_of_the_mean_size": 21.2, "mean_absolute_difference_in_changes_between_members_as_percent_of_their_mean_size": 14.0}, "dielectric-dependent hybrid against r²SCAN+rVV10": {"on_each_member's_sign": {"agree": 3, "disagree": 0}, "on_each_pair's_order": {"agree": 3, "disagree": 0}, "mean_difference": 2.22, "mean_absolute_difference_as_percent_of_the_mean_size": 46.2, "mean_absolute_difference_in_changes_between_members_as_percent_of_their_mean_size": 19.9}}}]}